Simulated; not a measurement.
{"what": "Modifying a surface, as before an etch: O replaced by S, on bare tetragonal SrTiO₃(001), TiO₂-ended", "coverage": "18 exchanges in the cell, which is 14.9 per nm², or 9/2 for each (1×1) cell of the unreconstructed face (a tetragonal cell, with twice the cubic one's area)", "series": "The coverage changes, through 1, 3, 6, 9, 12 and 18 in the cell.", "method": "Plane-wave PAW DFT in our DFT code, with a smooth cutoff centred on 570 eV, a Γ-centred 2×2 mesh, a dipole correction, and Gaussian smearing of 0.02 eV, extrapolated to zero. Slabs and gases were relaxed in r²SCAN+rVV10. RPBE, rev-vdW-DF2 and HSE06 are single points on the r²SCAN+rVV10 structures and lattice, and of those only rev-vdW-DF2 has dispersion. The cell keeps the untreated lattice, so a modified layer can be strained. Energies have no zero-point, thermal or spin–orbit terms, and none is a barrier. Each slab's energy had a search for lower electronic states, spin-polarised ones included (a lighter one in HSE06). Each gas is the lowest of a few shapes, in each functional's own lowest spin, which needn't be the measured ground state.", "starting_surface": "Sr₁₆Ti₂₄O₆₄, over 121.1 Å². The slab was cut from the bulk crystal, with 5 planes, of which the lowest 2 are held. Its back is bare and relaxed. This slab is the plain cut of the crystal's low-temperature form, and leaves out any reconstruction of the real face.", "search": "Basin hopping with short anneals, on the learned potentials PET-MAD-XS and PET-MAD-S (1.6), which have no spin, tried 22,032 structures, with the added atoms on the surface, in its bonds and beneath it. From the lowest, 200 more were tried on another learned potential. The surface's own atoms could move, but none was added or lost beyond the exchange, which fixes only the net composition. A structure didn't count if a molecule had come off, if two like added atoms had bonded, if one lay among the held atoms, or if it stood over 6 Å above the starting top. DFT calculated 20 of them and relaxed 18, with PET-MAD-S choosing the optimiser's steps. The lowest in this cell needn't be the real surface's form, nor one that it can reach.", "known_errors": "This surface's values haven't been checked against measurements. On elemental metals, r²SCAN+rVV10 overbound 14 measured adatoms by a mean 12% of their bonds (0.41 eV), and RPBE erred by 5%. Against nine measured enthalpies of reactions among main-group gases, the bare electronic energies were off by a mean 2% (0.16 eV) in r²SCAN+rVV10, 8% in RPBE, 5% in rev-vdW-DF2 and 2% in HSE06. Against four of tungsten's fluorides, which also lack spin–orbit coupling, r²SCAN+rVV10 overbound by a mean 7% (0.9 eV). Removal energies haven't been checked against measurements, and aren't etch rates. They can jump by several eV between coverages, with how well the hole heals. Of about 1,600 whose remaining atoms another calculation also reached, a fifth were over 10% lower with the rest in its lowest known form. RPBE's removal energies can be far below the others'. In one test each on Si, TiN and HfO₂, relaxing the slabs in RPBE at its own volume raised them by 1, 5 and 19% (up to 0.65 eV), which closed under a fifth of that difference. A second search, twice as hard and from another seed, ended over 0.05 eV a cell above or below the first in 3 of 78 plain overlayers, and in 33 of 76 rebuilt layers. Those 33 differed by a median 3% of the mean reaction energy (0.04 eV), and four by over 10%. On the same structures and one k-point, VASP differed from our DFT code by a mean 0.7% in both 173 reaction energies (0.01 eV) and 100 removal energies (0.03 eV). Lower structures can still have been missed. A rebuilt layer's shift of levels depends on the structure that its search ended in, which all the methods share. In 76 such layers a second search moved it by a mean 22% (0.24 eV) in r²SCAN+rVV10, and by up to 2 eV, with a change of sign. It moved 78 plain overlayers' shifts by a mean 4%, and seven of those by 0.05 to 0.5 eV.", "lowest_structure_in_r²SCAN+rVV10": "Back bonds broken in the cell, besides those of the atoms that were exchanged: 18. Added atoms that lie beneath a neighbour: 8. Atoms other than H, N, O, S and halogens that lie over 1.2 Å from the starting places that they best match: 5 Sr (up to 4.7 Å; 4 lifted by over 1.5 Å, and at most 4.4) and 8 Ti (up to 4.0 Å; 4 lifted by over 1.5 Å, and at most 3.4). With so many moved, another matching of the atoms could give far fewer broken and new bonds. New bonds among the surface's own atoms: 8 Ti–O.", "reaction_energies_eV (negative is downhill)": [{"reaction": "O(surface) + H₂S(g) → S(surface) + H₂O(g)", "mean_from_the_starting_surface": {"r²SCAN+rVV10": 0.25, "RPBE": 0.08, "rev-vdW-DF2": 0.23, "HSE06": 0.11}, "methods_on_its_sign": "they agree", "mean_from_12_to_18_in_the_cell": {"r²SCAN+rVV10": 0.44, "RPBE": 0.2, "rev-vdW-DF2": 0.39, "HSE06": 0.31}}, {"reaction": "O(surface) + 1/2 S₂(g) → S(surface) + 1/2 O₂(g)", "mean_from_the_starting_surface": {"r²SCAN+rVV10": 1.92, "RPBE": 1.68, "rev-vdW-DF2": 1.89, "HSE06": 1.78}, "methods_on_its_sign": "they agree"}], "the_modified_layer": {"about": "All in r²SCAN+rVV10, as means over each group. For the surface's own atoms, two numbers are the values before and after the modification. Bonds are judged by distance. A back bond joins two of the starting surface's atoms, other than H and terminal groups, and counts as broken once it's 25% longer or another atom has gone into it. ICOHP (more negative for a stronger covalent bond, and not a bond energy) and the bond order ICOBI come from our DFT code's own, still provisional projection, and compare only between bonds of the same elements. Bader's charges are left out where their basins are in doubt. Löwdin's depend on the projection, and show only trends.", "added_atoms": [{"atoms": "4 S, bonded to 2 Sr and 1 Ti", "height_over_those_Å": 0.96, "Bader_charge_e": -1.17, "Löwdin_charge_e": -0.85, "S–Sr": {"length_Å": 2.991, "range_Å": [2.87, 3.1], "ICOHP_eV": -1.04, "ICOBI": 0.17}, "S–Ti": {"length_Å": 2.248, "ICOHP_eV": -4.99, "ICOBI": 1.24}}, {"atoms": "2 S, bonded to 1 Sr and 2 Ti", "height_over_those_Å": 1.17, "Bader_charge_e": -1.09, "Löwdin_charge_e": -0.65, "S–Sr": {"length_Å": 3.099, "range_Å": [3.07, 3.13], "ICOHP_eV": -0.65, "ICOBI": 0.09}, "S–Ti": {"length_Å": 2.381, "range_Å": [2.3, 2.49], "ICOHP_eV": -3.8, "ICOBI": 0.83}}, {"atoms": "2 S, bonded to 2 Sr and 2 Ti", "height_over_those_Å": 0.76, "Bader_charge_e": -1.2, "Löwdin_charge_e": -0.82, "S–Sr": {"length_Å": 3.0, "ICOHP_eV": -0.9, "ICOBI": 0.12}, "S–Ti": {"length_Å": 2.444, "range_Å": [2.36, 2.54], "ICOHP_eV": -3.18, "ICOBI": 0.64}}, {"atoms": "2 S, bonded to 1 Sr and 2 Ti, with at least one of those over 0.6 Å above it", "height_over_those_Å": -0.14, "Bader_charge_e": -1.15, "Löwdin_charge_e": -0.71, "S–Sr": {"length_Å": 3.085, "ICOHP_eV": -0.75, "ICOBI": 0.11}, "S–Ti": {"length_Å": 2.397, "range_Å": [2.32, 2.53], "ICOHP_eV": -3.57, "ICOBI": 0.77}}, {"atoms": "2 S, bonded to 2 Ti", "height_over_those_Å": 1.35, "Bader_charge_e": -0.95, "Löwdin_charge_e": -0.47, "S–Ti": {"length_Å": 2.31, "range_Å": [2.26, 2.4], "ICOHP_eV": -4.19, "ICOBI": 0.99}}, {"atoms": "2 S, bonded to 3 Sr and 1 Ti, with at least one of those over 0.6 Å above it", "height_over_those_Å": 0.08, "Bader_charge_e": -1.22, "Löwdin_charge_e": -0.91, "S–Sr": {"length_Å": 2.997, "range_Å": [2.84, 3.13], "ICOHP_eV": -0.93, "ICOBI": 0.14}, "S–Ti": {"length_Å": 2.261, "ICOHP_eV": -4.63, "ICOBI": 1.08}}, {"atoms": "2 S, bonded to 2 Sr and 2 Ti, with at least one of those over 0.6 Å above it", "height_over_those_Å": 0.23, "Bader_charge_e": -1.18, "Löwdin_charge_e": -0.79, "S–Sr": {"length_Å": 2.992, "range_Å": [2.92, 3.06], "ICOHP_eV": -0.91, "ICOBI": 0.13}, "S–Ti": {"length_Å": 2.44, "range_Å": [2.29, 2.63], "ICOHP_eV": -3.22, "ICOBI": 0.68}}, {"atoms": "1 S, bonded to 3 Sr and 2 Ti, with at least one of those over 0.6 Å above it", "height_over_those_Å": -0.21, "Bader_charge_e": -1.22, "Löwdin_charge_e": -0.85, "S–Ti": {"length_Å": 2.443, "ICOHP_eV": -3.13, "ICOBI": 0.62}, "S–Sr": {"length_Å": 3.043, "range_Å": [3.02, 3.08], "ICOHP_eV": -0.8, "ICOBI": 0.11}}, {"atoms": "1 S, bonded to 1 Sr and 1 Ti, with at least one of those over 0.6 Å above it", "height_over_those_Å": -0.82, "Bader_charge_e": -1.26, "Löwdin_charge_e": -0.91, "S–Ti": {"length_Å": 2.276, "ICOHP_eV": -4.62, "ICOBI": 1.08}, "S–Sr": {"length_Å": 3.121, "ICOHP_eV": -0.83, "ICOBI": 0.14}}], "lowest_and_highest_added_atom_over_the_starting_top_Å": [-1.43, 4.55], "mean_distance_to_the_nearest_like_added_atom_Å": {"S": 3.39}, "the_surface's_atoms": [{"atoms": "1 Sr, bonded to 2 S of the added atoms", "rise_Å": 0.04, "Bader_charge_e": [1.62, 1.6], "change_of_Löwdin_charge_e": -0.05, "back_bonds_an_atom": {"before": 8.0, "kept": 4.0, "lost_in_the_exchange": 4.0}, "kept_back_bonds": {"to": "O", "length_Å": [2.715, 2.718], "ICOHP_eV": [-0.53, -0.6], "ICOBI": [0.058, 0.067]}}, {"atoms": "1 lifted Sr, bonded to 3 S of the added atoms", "rise_Å": 3.34, "Bader_charge_e": [1.62, 1.61], "change_of_Löwdin_charge_e": -0.1, "back_bonds_an_atom": {"before": 8.0, "kept": 1.0, "broken": 3.0, "lost_in_the_exchange": 4.0}, "kept_back_bonds": {"to": "O", "length_Å": [2.627, 2.904], "ICOHP_eV": [-0.69, -0.39], "ICOBI": [0.079, 0.048]}}, {"atoms": "3 Sr, bonded to 4 S of the added atoms", "rise_Å": 0.71, "Bader_charge_e": [1.62, 1.6], "change_of_Löwdin_charge_e": -0.07, "back_bonds_an_atom": {"before": 8.0, "kept": 3.0, "broken": 1.3, "lost_in_the_exchange": 3.7}, "kept_back_bonds": {"to": "O", "length_Å": [2.712, 2.719], "ICOHP_eV": [-0.53, -0.64], "ICOBI": [0.057, 0.07]}}, {"atoms": "2 lifted Sr, bonded to 4 S of the added atoms", "rise_Å": 4.05, "Bader_charge_e": [1.62, 1.58], "change_of_Löwdin_charge_e": -0.08, "back_bonds_an_atom": {"before": 8.0, "kept": 0.0, "broken": 2.5, "lost_in_the_exchange": 5.5}}, {"atoms": "1 lifted Sr, bonded to 5 S of the added atoms", "rise_Å": 3.33, "Bader_charge_e": [1.62, 1.55], "change_of_Löwdin_charge_e": -0.11, "back_bonds_an_atom": {"before": 8.0, "kept": 0.0, "broken": 2.0, "lost_in_the_exchange": 6.0}}, {"atoms": "4 Ti, bonded to 1 S of the added atoms", "rise_Å": 0.04, "Bader_charge_e": [2.34, 2.26], "change_of_Löwdin_charge_e": -0.03, "back_bonds_an_atom": {"before": 6.0, "kept": 5.0, "lost_in_the_exchange": 1.0}, "kept_back_bonds": {"to": "O", "length_Å": [1.956, 1.97], "ICOHP_eV": [-4.6, -4.51], "ICOBI": [0.669, 0.674]}}, {"atoms": "2 Ti, bonded to 2 S of the added atoms", "rise_Å": -1.57, "Bader_charge_e": [2.29, 2.15], "change_of_Löwdin_charge_e": -0.13, "back_bonds_an_atom": {"before": 5.0, "kept": 1.0, "broken": 0.5, "lost_in_the_exchange": 3.5, "new": {"O": 2.0}}, "kept_back_bonds": {"to": "O", "length_Å": [1.849, 1.881], "ICOHP_eV": [-5.68, -5.15], "ICOBI": [0.945, 0.812]}}, {"atoms": "2 Ti, bonded to 3 S of the added atoms", "rise_Å": -1.56, "Bader_charge_e": [2.29, 2.03], "change_of_Löwdin_charge_e": -0.26, "back_bonds_an_atom": {"before": 5.0, "kept": 0.5, "lost_in_the_exchange": 4.5, "new": {"O": 1.5}}, "kept_back_bonds": {"to": "O", "length_Å": [1.849, 1.9], "ICOHP_eV": [-5.51, -4.69], "ICOBI": [0.898, 0.722]}}, {"atoms": "2 lifted Ti, bonded to 3 S of the added atoms", "rise_Å": 3.21, "Bader_charge_e": [2.29, 1.93], "change_of_Löwdin_charge_e": -0.34, "back_bonds_an_atom": {"before": 5.0, "kept": 0.5, "broken": 0.5, "lost_in_the_exchange": 4.0, "new": {"O": 0.5}}, "kept_back_bonds": {"to": "O", "length_Å": [1.863, 1.795], "ICOHP_eV": [-5.66, -6.4], "ICOBI": [0.953, 1.057]}}, {"atoms": "1 lifted Ti, bonded to 4 S of the added atoms", "rise_Å": 2.54, "Bader_charge_e": [2.29, 1.8], "change_of_Löwdin_charge_e": -0.48, "back_bonds_an_atom": {"before": 5.0, "kept": 0.0, "broken": 1.0, "lost_in_the_exchange": 4.0}}, {"atoms": "1 lifted Ti, bonded to 5 S of the added atoms", "rise_Å": 2.97, "Bader_charge_e": [2.29, 1.84], "change_of_Löwdin_charge_e": -0.44, "back_bonds_an_atom": {"before": 5.0, "kept": 0.0, "broken": 1.0, "lost_in_the_exchange": 4.0}}], "broken_back_bonds_in_the_cell": 18}, "levels_eV": {"about": "The edges are the highest filled and lowest empty levels on the mesh, from the vacuum over the top face. The whole slab's are often states of its untreated back, so the upper half's take only levels with a third or more of their weight above about the starting slab's middle, and can jump by 1 eV or more as a level crosses that share. They are a thin slab's, which may be surface states, and aren't the bulk's ionisation energy or electron affinity.", "edges": {"r²SCAN+rVV10": {"before": {"whole_slab": [-5.5, -3.78], "upper_half": [-5.5, -3.78]}, "after": {"whole_slab": [-6.77, -5.04], "upper_half": [-6.82, -5.04]}}, "HSE06": {"before": {"whole_slab": [-6.16, -3.3], "upper_half": [-6.16, -3.3]}, "after": {"whole_slab": [-7.2, -4.64], "upper_half": [-7.2, -4.64]}}}, "rise_of_the_vacuum_level_over_the_held_atoms'_potential": {"r²SCAN+rVV10": 1.27, "RPBE": 1.26, "rev-vdW-DF2": 1.1, "HSE06": 1.35}}, "other_structures": {"others_that_r²SCAN+rVV10_relaxed_to_within_0.01_to_0.2_eV_a_cell": 8, "some_with_other_sites_or_bonds (which needn't be the next lowest)": [{"r²SCAN+rVV10_energy_above_this_one_eV_a_cell": 0.07, "added_atoms": "4 S bonded to 1 Sr and 2 Ti, with at least one of those over 0.6 Å above it; 3 S bonded to 2 Sr and 1 Ti; 3 S bonded to 2 Sr and 2 Ti; 2 S bonded to 1 Sr and 2 Ti; 2 S bonded to 2 Ti; 1 S bonded to 2 Sr and 1 Ti, with at least one of those over 0.6 Å above it; 1 S bonded to 2 Sr and 2 Ti, with at least one of those over 0.6 Å above it; 1 S bonded to 3 Sr and 1 Ti; 1 S bonded to 3 Sr and 1 Ti, with at least one of those over 0.6 Å above it. Broken bonds of the surface's own: 15. New ones: 7."}]}, "structure": {"about": "Relaxed in r²SCAN+rVV10, in Cartesian Å, and without its 40 deepest atoms.", "cell": [[11.005, 0.0, 0.0], [0.0, 11.005, 0.0], [0.0, 0.0, 27.0]], "added": ["S 10.32 1.99 14.34", "S 6.17 7.48 13.76", "S 2.58 0.81 13.68", "S 1.34 8.19 12.98", "S 6.97 1.33 12.60", "S 2.23 3.97 12.44", "S 8.65 6.94 11.41", "S 5.80 4.83 11.30", "S 9.95 3.25 11.24", "S 4.10 9.62 11.13", "S 0.85 0.52 10.94", "S 0.27 8.51 9.45", "S 3.05 5.91 9.43", "S 8.45 0.32 9.38", "S 2.61 2.60 8.49", "S 5.33 10.89 8.40", "S 8.07 8.03 8.38", "S 10.79 5.32 8.36"], "others": ["O 8.04 4.41 13.65", "Ti 8.62 2.82 13.06", "Ti 7.25 5.81 12.75", "Ti 0.88 2.16 12.66", "Sr 3.79 6.72 12.34", "Ti 2.17 10.12 12.23", "Sr 7.17 9.54 11.67", "Sr 4.43 2.11 11.29", "Sr 0.30 5.91 11.28", "Sr 7.80 5.06 9.06", "O 5.66 2.95 8.80", "Sr 10.60 2.30 8.48", "Sr 2.37 10.60 8.46", "Ti 4.39 4.17 8.16", "Ti 9.67 9.77 8.16", "Ti 1.47 7.06 8.12", "Ti 6.82 1.68 8.09", "Sr 5.17 7.93 7.99", "O 5.66 5.52 7.85", "O 8.26 2.90 7.84", "O 0.06 0.02 7.81", "O 2.78 8.35 7.77", "O 4.17 4.08 6.34", "O 9.59 9.61 6.29", "O 6.76 1.48 6.26", "O 1.29 6.94 6.24", "Ti 2.75 2.59 5.96", "Ti 8.29 8.08 5.94", "Ti 5.52 10.85 5.92", "Ti 0.04 5.33 5.92", "Ti 8.40 2.77 5.91", "Ti 0.11 10.99 5.90", "Ti 5.68 5.47 5.90", "O 1.29 1.45 5.88", "O 4.17 9.57 5.86", "Ti 2.85 8.23 5.86", "O 6.76 6.98 5.83", "O 4.07 6.86 5.82", "O 9.55 1.36 5.81", "O 9.69 4.07 5.79", "O 6.88 9.71 5.78", "O 1.43 4.21 5.76", "O 1.39 9.70 5.76", "O 4.03 1.36 5.76", "O 9.57 6.87 5.73", "O 6.90 4.18 5.70"]}, "run_times": ["r²SCAN+rVV10 relaxation of the starting surface in our DFT code, with other functionals' single points (104 atoms): 1,175 s on 16 vCPUs (Intel Xeon).", "r²SCAN+rVV10 relaxations of a gas in our DFT code, with other functionals' single points, 4 runs (2 to 3 atoms): 143 to 800 s each on 8 vCPUs (AMD EPYC).", "relaxations with the treatment undone, on the learned potential PET-MAD-S (1.6): 156 s on 16 vCPUs (AMD EPYC 9755).", "HSE06 single points in our DFT code, from r²SCAN+rVV10's states, 2 runs (104 atoms): 49 to 51 s each on one H100.", "basin hopping on the learned potentials PET-MAD-XS and PET-MAD-S (1.6), 2 runs (104 atoms): 2,859 to 3,326 s each on 16 vCPUs (AMD EPYC).", "random changes to structures, with no calculation: 8 s on 4 vCPUs (AMD EPYC).", "relaxations with a learned potential, and not DFT (104 atoms): 12 s on one shared H100.", "r²SCAN+rVV10 relaxations of a coverage's candidates in our DFT code, with other functionals' single points (104 atoms): 5,366 s on 16 vCPUs (AMD EPYC 9755)."]}